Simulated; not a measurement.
{"formula": "NbCo3In2", "space_group": "P4/mmm", "property": "orbital make-up of the electronic states", "method": {"name": "r²SCAN, with Löwdin's projections of the states", "program": "our DFT code", "known_error": "In our tests on 61 crystals, our DFT code and VASP agreed within 0.05 eV on a centre and 1 point on a share nine times in ten, but another choice of orbitals often changes a share by 10 to 60% of itself, and typically moves a centre by 0.1 eV, or by 0.3 for an early metal's d and 0.7 for a metal's p."}, "notes": ["Our DFT code projects the states on free atoms' orbitals, made orthogonal by Löwdin's method, and our own script averages over energy, so counts and shares are approximate.", "A shell's centre is the mean energy of the middle 80% of its filled states, over all its element's atoms, and its marks are the means around their 10% and 90% points. Its count includes its share of the bonds, so a formally empty shell has one too.", "Energies are from the Fermi level, and states are counted down to −12 eV, or −17 for Nb 4d, In 5s and In 5p. A shell may have gaps between its marks, so its centre is a mean and needn't be a level. Weight in a distant band can pull a mark far out, and the centre too.", "Densities of states are of both spins, and are converged to about 5%, except beside narrow peaks and in dips. Those at the Fermi level are averaged over about 0.1 eV, so beside a steep edge they take in its tail.", "The rest of the states lies in shells that aren't named, such as most elements' outer s, or in no orbital, as between the atoms. Most metals' empty p shells aren't projected on, so their neighbours' counts and shares take in part of that weight.", "These states are calculated without spin–orbit coupling, which would split In 5p.", "The remaining notes are on the crystal's structure and ground state.", "r²SCAN puts the magnetic metals Cr, Fe and Co too low in energy beside many of their compounds, so one that has been made can seem unstable, most of all where that element is among its competing phases.", "r²SCAN can give a metal moments that are too large, or that the real one lacks, and can choose the wrong order."], "values": {"filled_shells": {"Nb 4d": {"electrons_per_atom": 4.4, "centre_eV": -2.64, "lower_mark_eV": -4.6, "upper_mark_eV": -0.7}, "Co 3d": {"electrons_per_atom": 7.8, "centre_eV": -2.23, "lower_mark_eV": -3.8, "upper_mark_eV": -0.9}, "In 5s": {"electrons_per_atom": 1.1, "centre_eV": -6.64, "lower_mark_eV": -9.5, "upper_mark_eV": -2.9}, "In 5p": {"electrons_per_atom": 2.4, "centre_eV": -3.93, "lower_mark_eV": -7.9, "upper_mark_eV": -1.2}}, "states_at_the_fermi_level_per_eV_per_atom": 0.46, "mean_states_per_eV_per_atom_in_ranges_from_the_fermi_level": {"−1.5 to 0 eV": 1.04, "−0.3 to 0 eV": 0.53, "0 to 0.3 eV": 0.36, "0 to 1.5 eV": 0.7}, "shares_at_the_fermi_level_percent": {"Co 3d": 61, "Nb 4d": 20, "In 5p": 10, "In 5s": 1, "the rest": 7}, "states_at_the_fermi_level_per_eV_per_atom_of_its_element": {"Nb 4d": 0.55, "Co 3d": 0.56, "In 5s": 0.02, "In 5p": 0.14}}, "structure": {"cell": {"a": 3.108, "c": 9.405}, "sites": [["Nb", "1a", 0, 0, 0], ["Co", "1d", 0.5, 0.5, 0.5], ["Co", "2h", 0.5, 0.5, 0.1529], ["In", "2g", 0, 0, 0.329]], "relaxed_in": "r²SCAN", "starting_structure": "a guess, made by putting other elements into a known structure and scaling its cell"}, "ground_state": {"method": "r²SCAN", "program": "our DFT code", "energy_above_hull_meV_per_atom": 116, "magnetic_order": "antiferromagnetic"}, "notes_on_the_results": {"notes": ["Within 1.5 eV of the Fermi level the density of states, per eV and atom and averaged over about 0.1 eV, is highest (2.14) at the lower end of that range. Within 1.5 eV of the Fermi level it is lowest (0.34) at +0.25 eV."]}, "run_times": {"this_property": ["Our DFT code, r²SCAN single point with density of states (12 atoms, 8×8×8 k-mesh, 15×15×15 k-mesh for the density of states, spin-polarised): 41 s on 16 vCPUs (AMD EPYC)."]}}